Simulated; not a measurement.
{"formula": "Sc2Zr3TaN6", "space_group": "C2/m", "property": "relaxed structure and formation energy", "method": {"name": "r²SCAN", "program": "dft", "known_error": "On compounds other than oxides and halides in our tests, it missed measured formation enthalpies by 0.06 eV per atom and volumes by 1.6% on average. Its competing phases and elements may have used any of our builds. Put on one zero, their energies agreed within 0.13 meV per atom in nine of ten, but about one magnetic run in fifty ended in another state."}, "notes": ["A learned potential took the relaxation's first steps, and DFT finished it. No distortion of lower symmetry was looked for, except any that an order of spins or orbitals brings, so the crystal may be unstable against one.", "The values with spin–orbit coupling rest on a further run, with no atom moved. All the others leave it out.", "The hull is built from a list of measured and predicted phases of these elements, in the same method. Most of those were relaxed by a learned potential and then loosely by DFT, which in a few left the potential's cell as it was.", "In our tests the cohesive energies of 22 transition metals missed by 0.4 eV per atom on average, and a compound carries its elements' errors in proportion.", "The states at the Fermi level are averaged over about 0.1 eV.", "A label such as Zr1 counts that element's sites, in the structure's order.", "The formation energy is relative to hcp Sc (ferromagnetic in r²SCAN, unlike the real metal; the moments lower that metal by about 40 meV per Sc atom), ω-Zr (lower in r²SCAN than its usual form), bcc Ta and N₂ molecules.", "Our list of phases has no other structure of this formula, so none was compared."], "structure": {"cell": {"a": 5.526, "b": 9.573, "c": 5.528, "beta": 109.51}, "sites": [["Sc", "4g", 0, 0.1666, 0], ["Zr", "2c", 0, 0, 0.5], ["Zr", "4h", 0, 0.3302, 0.5], ["Ta", "2b", 0, 0.5, 0], ["N", "4i", 0.2515, 0, 0.2462], ["N", "8j", 0.245, 0.3351, 0.239]], "relaxed_in": "r²SCAN", "before_relaxation": {"source": "a calculated one from the Alexandria database", "space_group": "C2/m", "cell": {"a": 5.554, "b": 9.614, "c": 5.566, "beta": 109.3}, "sites": [["Sc", "4g", 0, 0.1666, 0], ["Zr", "2c", 0, 0, 0.5], ["Zr", "4h", 0, 0.3301, 0.5], ["Ta", "2b", 0, 0.5, 0], ["N", "4i", 0.2514, 0, 0.2437], ["N", "8j", 0.2438, 0.3353, 0.2369]]}}, "values": {"formation_energy_eV_per_atom": -1.913, "energy_above_hull_meV_per_atom": 62, "cohesive_energy_eV_per_atom": 7.06, "band_gap_eV": 0.0, "states_at_fermi_level_per_eV_per_atom": 0.26, "unenhanced_sommerfeld_coefficient_mJ_per_K2_per_mol_of_atoms": 0.62, "density_g_per_cm3": 7.57, "volume_Å3_per_atom": 11.49, "magnetic_order": "none", "formation_energy_with_spin_orbit_eV_per_atom": -1.911, "band_gap_with_spin_orbit_eV": 0.0, "states_at_fermi_level_with_spin_orbit_per_eV_per_atom": 0.26, "dimensions_of_bonding": 3, "is_polar": false, "nearest_neighbours_Å": {"Ta–N": 2.21, "Sc–N": 2.23, "Zr–N": 2.28}, "neighbours": {"Sc": "6 N (4 at 2.23 and 2 at 2.25 Å), 6 Zr (2 at 3.18 and 4 at 3.19 Å), 3 Sc at 3.19 Å and 3 Ta at 3.19 Å [ScN₆ octahedron]", "Zr1": "6 N at 2.28 Å, 6 Zr (2 at 3.16 and 4 at 3.21 Å), 2 Ta at 3.19 Å and 4 Sc at 3.19 Å [ZrN₆ octahedron]", "Zr2": "6 N at 2.28 Å, 6 Zr (3 at 3.16, 2 at 3.21 and 1 at 3.25 Å), 4 Sc (2 at 3.18 and 2 at 3.19 Å) and 2 Ta at 3.21 Å [ZrN₆ octahedron]", "Ta": "6 N (4 at 2.21 and 2 at 2.23 Å), 6 Zr (2 at 3.19 and 4 at 3.21 Å) and 6 Sc at 3.19 Å [TaN₆ octahedron]", "N1": "1 Ta at 2.23 Å, 2 Sc at 2.25 Å and 3 Zr at 2.28 Å", "N2": "1 Ta at 2.21 Å, 2 Sc at 2.23 Å and 3 Zr at 2.28 Å"}, "lowest_mixture_of_other_formulas": [{"formula": "ZrN", "space_group": "P6_3/mmc", "share_of_atoms": 0.333, "formation_energy_eV_per_atom": -1.953, "structure_is_from": "our own calculations"}, {"formula": "ScTaN2", "space_group": "P6_3/mmc", "share_of_atoms": 0.333, "formation_energy_eV_per_atom": -1.867, "structure_is_from": "the Materials Project"}, {"formula": "ScZrN2", "space_group": "P4/mmm", "share_of_atoms": 0.333, "formation_energy_eV_per_atom": -2.106, "structure_is_from": "OQMD"}], "energy_above_that_mixture_meV_per_atom": 62}, "notes_on_the_results": {"notes": ["Through its 6 N, Sc shares edges with 3 Sc, 6 Zr and 3 Ta, and corners with 6 Zr. Through its 6 N, each Zr shares edges with 4 Sc, 6 Zr and 2 Ta, and corners with 4 Sc and 2 Ta. Through its 6 N, Ta shares edges with 6 Sc and 6 Zr, and corners with 6 Zr.", "The ZrN in the mixture lies 16 meV per atom below a measured form, which is in space group Fm-3m (COD 1538058).", "No lower state came from starting with parallel spins."]}, "run_times": {"relaxation_and_ground_state": ["The learned potential PET-MAD, first guess at the structure, which DFT may not use (12 atoms): 15 s on 4 vCPUs (AMD EPYC).", "r²SCAN single point, 2 runs (12 atoms): 9 s (4×4×4 k-mesh, spin-polarised) and 12 s (294 k-points, light settings) on 4 vCPUs (AMD EPYC).", "r²SCAN single point, 3 runs (12 atoms): from 8 s to 12 s (both of those: 294 k-points, spin-polarised, light settings) on 16 vCPUs (AMD EPYC), summing to 31 s.", "r²SCAN relaxation, 2 runs (12 atoms): 9 s (288 k-points, 5 steps) and 15 s (9×9×9 k-mesh, 4 steps) on 16 vCPUs (AMD EPYC).", "r²SCAN single point with band energies (12 atoms, 288 k-points, bands at 476 k-points): 22 s on 16 vCPUs (AMD EPYC).", "r²SCAN single point with density of states (12 atoms, 135 k-points, 1,080-point k-mesh for the density of states): 15 s on 16 vCPUs (AMD EPYC).", "r²SCAN+SOC single point with density of states (12 atoms, 135 k-points, 1,080-point k-mesh for the density of states): 37 s on 16 vCPUs (AMD EPYC).", "Together these used 37 vCPU-minutes."]}}